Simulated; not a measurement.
{"formula": "La2Si", "space_group": "P-62m", "property": "magnetic moments under pressure", "method": {"name": "r²SCAN, from cells of slightly less and more volume with the shape and atoms relaxed, at 0 K", "program": "dft", "known_error": "In our tests of r²SCAN on three strongly magnetic metals, the net moment's fall with pressure was within 12% of the measured one in two of them, but three times too small in YFe₂, and in 29 crystals whose d ln m/d ln V was 1 or more, another meta-GGA found no magnetic order in half, and typically differed by a factor of two in the rest."}, "caution": "The crystal's structure or ground state is in some doubt; see the notes after the results.", "structure": {"cell": {"a": 8.306, "c": 4.434}, "sites": [["La", "3f", 0.4172, 0, 0], ["La", "3g", 0.7374, 0, 0.5], ["Si", "1a", 0, 0, 0], ["Si", "2d", "1/3", "2/3", 0.5]], "relaxed_in": "r²SCAN", "starting_structure": "a calculated one from the Alexandria database"}, "values": {"log_moment_slope_with_log_volume": 5.79, "hydrostatic_bulk_modulus_GPa": 41.6}, "ground_state": {"method": "r²SCAN", "program": "dft", "energy_above_hull_meV_per_atom": 6, "magnetic_order": "antiferromagnetic"}, "notes_on_the_results": {"notes": ["With 2% less and more volume (steps of 0.02 in ln V), and the shape and atoms relaxed, in the same magnetic order, the pressure changes by +0.83 and −0.84 GPa, which is a bulk modulus of 41.6 GPa. Each 1% of volume changes a by 0.32% and c by 0.36%.", "The integral of the spin density's size, which is 0.33 μB per atom, changes by −14.22% when squeezed and by +8.95% when stretched, so d ln m/d ln V is 5.79.", "The remaining notes are on the crystal's structure and ground state.", "DFT often gives a metal weak moments that the real one lacks, so this one's may not be real.", "In its magnetic order, a distortion shifts atoms by up to 0.02 Å, which is averaged out in the structure that is given."]}, "run_times": {"this_property": ["r²SCAN relaxation in a fixed cell, 8 runs (18 atoms, 180 k-points, spin-polarised): from 2.5 min (3 steps) to 12 min (4 steps) on 16 vCPUs, summing to 47 min."]}}